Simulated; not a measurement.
{"formula": "AgCuSn2S4", "space_group": "Fmm2", "property": "lattice thermal conductivity", "of": {"temperature_K": 300}, "method": {"name": "harmonic phonons by finite displacements in r²SCAN", "program": "Our DFT code for the forces and phonopy 4.13 for the interpolation, with our own scripts for the force constants and sums", "known_error": "In our tests of r²SCAN, 11 of 136 crystals with a measured structure had an imaginary mode, and in 7 crystals whose lowest mode was at 20i to 73i cm⁻¹, VASP's lay within 9 cm⁻¹ of it."}, "notes": ["The electrons are smeared by 0.15 eV, which weakens any anomaly that comes from the Fermi surface.", "In a metal an imaginary mode can depend on the functional: in our test on a compound without moments, one of about 70i cm⁻¹ in r²SCAN was a real 75 in PBEsol.", "The k-points can move a metal's low modes far: in our tests a denser mesh raised one by half in one metal, and made a large imaginary one real in another.", "Wavevectors q are in the reciprocal axes of the conventional cell.", "The values leave out spin–orbit coupling."], "caution": "Some of these results are doubtful; see the notes after them.", "values": {"conductivity_W_per_m_K": null}, "structure": {"cell": {"a": 7.88, "b": 9.483, "c": 9.771}, "sites": [["Ag", "4a", 0, 0, 0], ["Cu", "4a", 0, 0, 0.5015], ["Sn", "8b", 0.25, 0.25, 0.2376], ["S", "8c", 0, 0.2283, 0.4042], ["S", "8d", 0.2316, 0, 0.6457]], "relaxed_in": "r²SCAN", "starting_structure": "a calculated one from the Alexandria database"}, "ground_state": {"method": "r²SCAN", "program": "our DFT code", "energy_above_hull_meV_per_atom": 104, "magnetic_order": "none"}, "notes_on_the_results": {"notes": ["No conductivity was calculated, since the Boltzmann equation needs every phonon to be real.", "The imaginary modes weren't calculated again with more k-points, although too few can make one where the bands are steep.", "There are imaginary modes at 4 of the 5 wavevectors that were calculated. The lowest calculated mode is 178i cm⁻¹ at the zone-boundary point q = (0, 0, 1). It has 85% of its kinetic energy on S and 15% on Sn, and moves the atoms mostly along b. S moves furthest. So the crystal, as calculated, would distort at 0 K, unless zero-point motion prevents it. Heat can make such a structure stable, which harmonic phonons can't show."]}, "run_times": {"this_property": ["Our DFT code, r²SCAN single point (8 atoms, 8×8×8 k-mesh): 73 s on 4 vCPUs (Intel Xeon).", "Our DFT code, r²SCAN single point, 62 runs: from 13 s (8 atoms, 8×8×8 k-mesh) to 89 s (16 atoms, 256 k-points) on 16 vCPUs, summing to 32 min.", "phonopy, phonon spectrum and thermal properties from given force constants (8 atoms): 2 s on 4 vCPUs (AMD EPYC).", "phonopy, phonon density of states from given force constants (8 atoms): 1 s on 4 vCPUs (AMD EPYC).", "Together these used 8.7 vCPU-hours."]}}